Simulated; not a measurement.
{"formula": "BaMg3TiN4", "space_group": "Cm", "property": "point defect", "of": {"defect": "N vacancy", "site": ["N", "2a", 0.62, 0, 0.3696]}, "method": {"name": "r²SCAN supercell at one k-point, searched from several starting structures in PBEsol, corrected for its size, and set against HSE06's band edges", "program": "VASP 6.6.1, with our DFT code for the band edges and the permittivity, and pydefect 0.10.1 for the correction", "known_error": "Seven anion vacancies' levels were 0.6 eV from measured ones on average; formation energies were 0.5 eV off for Schottky and Frenkel pairs, nearly all in halides, and a like calculation of neutral oxygen vacancies was 0.8 eV off."}, "notes": ["The remaining notes are on the crystal's structure and ground state.", "The gap in r²SCAN is typically 20 to 30% too narrow, by our tests."], "caution": "Some of these results are doubtful; see the notes after them.", "structure": {"cell": {"a": 11.807, "b": 3.516, "c": 8.434, "beta": 134.28}, "sites": [["Ba", "2a", 0, 0, 0], ["Mg", "2a", 0.1848, 0, 0.5553], ["Mg", "2a", 0.3748, 0, 0.1948], ["Mg", "2a", 0.651, 0, 0.8303], ["Ti", "2a", 0.8204, 0, 0.4572], ["N", "2a", 0.2541, 0, 0.8546], ["N", "2a", 0.4044, 0, 0.6183], ["N", "2a", 0.62, 0, 0.3696], ["N", "2a", 0.7781, 0, 0.1967]], "relaxed_in": "r²SCAN", "starting_structure": "a calculated one, made by putting other elements into a structure from the Materials Project or the Crystallography Open Database and relaxing it with the learned potential PET-OMat"}, "values": {"host_band_gap_eV": 3.33, "stable_charges": [3, 2, 1, 0], "further_charges_may_be_stable": true, "transition_levels": [{"charges": "+3/+2", "above_valence_band_eV": 0.62, "below_conduction_band_eV": 2.71}, {"charges": "+2/+1", "above_valence_band_eV": 1.44, "below_conduction_band_eV": 1.89}, {"charges": "+1/0", "above_valence_band_eV": 2.66, "below_conduction_band_eV": 0.67}], "formation_energy_with_fermi_level_at_valence_band_top_eV": {"+3": -2.93, "+2": -2.31, "+1": -0.87, "0": 1.79}, "formation_energy_with_fermi_level_in_mid_gap_eV": 0.79, "growth_for_these_energies": {"favours_the_defect": "most", "chemical_potentials_from_elements_at_0_K_eV": {"N": -2.13}, "in_equilibrium_with": ["solid BaMg₂ from the Materials Project", "solid MgTiN₂ from the Materials Project"]}, "opposite_growth": {"chemical_potentials_from_elements_at_0_K_eV": {"N": -1.03}, "in_equilibrium_with": ["N₂ gas at 1000 K and 1 bar"], "adds_to_formation_energy_eV": 1.1}, "unpaired_electrons": {"+3": 0, "+2": 1, "+1": 0, "0": 1}, "capture_of_a_carrier": {"charge_before": 2, "captures": "electron", "zero_phonon_line_eV": 1.89, "relaxation_energy_eV": 0.55, "mean_phonon_energy_meV": 49, "huang_rhys_factor": 11.3, "classical_barrier_to_nonradiative_capture_eV": 0.82, "emission_peak_if_radiative_eV": 1.34, "emission_width_at_300_K_eV": 0.45}}, "ground_state": {"method": "r²SCAN", "program": "our DFT code", "energy_above_hull_meV_per_atom": 0, "magnetic_order": "none"}, "notes_on_the_results": {"notes": ["Charges from +3 to −1 were calculated, in a supercell of 72 atoms whose images lie 11.0 Å apart. There, at one mean-value k-point, away from Γ, VASP relaxed 15 defect structures with PBEsol, and then, with r²SCAN, the best at each charge that the defect held. A relaxation stops, often at its first step in the second functional, once it is predicted to gain under 4 meV more in the first or 8 meV in the second, and that gain is counted. One that runs out of steps may have up to 50 meV left. The size correction (after Kumagai and Oba) uses a static permittivity of 14.8 to 17.2 by axis. Of three sites it is on the one that is lowest at a charge of +3, by 0.17 and 1.21 eV in PBEsol. Its other charges were started only there, and on another site its levels may differ. Of the four sites that N has, only three were calculated.", "Aligned by the mean electrostatic potential, HSE06's valence-band top lies 0.51 eV below r²SCAN's, and its conduction-band bottom 0.21 eV above r²SCAN's, whose gap is 2.61 eV with the supercell's settings. Unless it is said below, a deep level stays put while those edges move, so its depth changes by that edge's shift.", "It isn't clear whether one of its orbitals shifts with a band edge from r²SCAN to HSE06, which leaves its acceptor level (between 2.96 and 3.33 eV above the valence-band top) unsettled.", "At a charge of +3, its nearest Ti (at first 1.93 Å away) moves about 0.8 Å outwards, and its 3 nearest Mg (at first 2.11 to 2.14 Å away) move about 0.25 Å outwards. At a charge of +2, with one unpaired electron, its nearest Ti (at first 1.93 Å away) moves about 0.85 Å outwards, and its 3 nearest Mg (at first 2.11 to 2.14 Å away) move about 0.1 Å outwards. At a charge of +1, its nearest Ti (at first 1.93 Å away) moves about 0.8 Å outwards, and its 3 nearest Mg (at first 2.11 to 2.14 Å away) move by under 0.05 Å on average. At a charge of 0, with one unpaired electron and 64% of the atoms' spin on one Ti, its nearest Ti (at first 1.93 Å away) moves about 0.4 Å outwards, and its 3 nearest Mg (at first 2.11 to 2.14 Å away) move by under 0.05 Å on average.", "At a charge of +2 the defect can capture an electron from the conduction-band bottom, which frees 1.89 eV. The atoms then move, by 1.8 amu^½ Å in mass-weighted distance, and give 0.55 eV to phonons, so the emission peaks at 1.34 eV. Of that relaxation, 0.22 eV is the correction for the cell's size, mostly for the ions' polarisation beyond it. The motion and its forces are only those within the cell. By the forces that set off that motion, the phonons' mean energy is 49 meV, and so the Huang–Rhys factor is 11. That makes the band 0.39 eV wide at half its height in the cold, and 0.45 eV at 300 K. The two states' parabolas cross 0.82 eV up, which is the classical barrier to capture without light. Any error in HSE06's gap passes into these energies. Stiff modes rule the phonons' mean energy, so the Huang–Rhys factor is a lower bound. In our tests in GaN, this method's emission peaks were 0.15 to 0.9 eV too low.", "A separate search, for the crystal's doping limits, found this defect lower, with a formation energy at the valence-band top of −1.24 eV at a charge of +1, though perhaps on another site. So a stable charge or a level may be missing or wrong here.", "These numbers aren't settled, and are only for information. With the Fermi level at the valence-band top, the formation energy came out at 5.18 eV at a charge of −1.", "N₂ is taken as no richer than at 1000 K and 1 bar, and all else is at 0 K. With the Fermi level less than 1.16 eV above the valence-band top its energy is below zero, so it would form until it had pushed the Fermi level back.", "HSE06 often makes so wide a gap too narrow, by a few tenths of an eV or, in the widest, by over 2 eV, so levels may lie further from one edge or both than is given, and one just inside the true gap may be missed. The edges' error also passes into the formation energies of charged states, and of those with a shallow or localised carrier."]}, "run_times": {"this_property": ["Our DFT code, r²SCAN single point (9 atoms, 81 k-points): 16 s on 4 vCPUs (Intel Xeon).", "Our DFT code, HSE06 single point with band energies (9 atoms, 81 k-points, bands at 8 k-points): 83 s on 16 vCPUs (AMD EPYC).", "Our DFT code, r²SCAN single point with band energies (9 atoms, 192 k-points, bands at 4 k-points): 18 s on 4 vCPUs (Intel Xeon).", "Our DFT code, r²SCAN DFPT Γ-point phonons, permittivity and Born charges with their ground state (9 atoms, 144 k-points, further k-points of its own for the field's response): 22 s on 16 vCPUs (AMD EPYC).", "pydefect, finite-size charge corrections, 18 runs: 1 to 3 s each on 4 vCPUs (AMD EPYC), summing to 36 s.", "Its runs, timed or not, include those on the perfect crystal, and any on an element, but not those behind its hull of competing phases."]}}